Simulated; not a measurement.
{"formula": "Cs3CdMn2Cl9", "space_group": "P-3m1", "property": "Bader charges", "method": {"name": "r²SCAN+U+rVV10 (U = 1.7 eV on Mn), with Bader's analysis of the density", "program": "our DFT code", "known_error": "In our tests on over 100 crystals, our DFT code's and VASP's mean charges of an element differed by 0.01 e in the median, and by about 0.3 e at most, in perchlorates, where our DFT code's match a calculation with all the electrons."}, "notes": ["A Bader charge is not an oxidation state: in a salt it's usually smaller, and in an alloy it also counts how the atoms share the space.", "Our own script averages the atoms' charges, and gives any maximum of the density on a bond between two like atoms of a non-metal or metalloid to those atoms.", "The remaining notes are on the crystal's structure and ground state.", "In our tests on five chlorides and bromides, the gap in r²SCAN with a U was up to 1.5 eV too narrow.", "r²SCAN+U+rVV10 can choose the wrong magnetic order, or give one to a crystal that really has none."], "structure": {"cell": {"a": 7.257, "c": 8.889}, "sites": [["Cs", "1a", 0, 0, 0], ["Cs", "2d", "1/3", "2/3", 0.3342], ["Cd", "1b", 0, 0, 0.5], ["Mn", "2d", "1/3", "2/3", 0.8372], ["Cl", "3e", 0.5, 0, 0], ["Cl", "6i", 0.1697, 0.8303, 0.6706]], "relaxed_in": "r²SCAN+U+rVV10 (U = 1.7 eV on Mn)", "starting_structure": "a calculated one from the Alexandria database"}, "values": {"mean_charges_e": {"Cs": 0.87, "Cd": 1.24, "Mn": 1.47, "Cl": -0.76}, "mean_basin_volumes_Å3": {"Cs": 35.1, "Cd": 15.4, "Mn": 11.2, "Cl": 29.1}}, "ground_state": {"method": "r²SCAN+U+rVV10", "program": "our DFT code", "energy_above_hull_meV_per_atom": 3, "magnetic_order": "antiferromagnetic"}, "run_times": {"this_property": ["Our DFT code, r²SCAN+U+rVV10 single point with Bader charges (15 atoms, 5×5×5 k-mesh, spin-polarised): 46 s on 16 vCPUs (Intel Xeon)."]}}